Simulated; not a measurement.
{"formula": "WCl6", "space_group": "R-3", "property": "spin–orbit splittings at the band edges", "method": {"name": "r²SCAN with spin–orbit coupling", "program": "dft", "known_error": "In our tests on 11 semiconductors with no atom heavier than tellurium, r²SCAN's split-off energies were typically 5% under the measured ones (in Carrier and Wei, arXiv:cond-mat/0403409), while its gaps are usually too narrow, and its spin splittings have had only one test against measurement (Sakano et al., arXiv:1205.3005)."}, "notes": ["The bands, and so the gap, were made self-consistent with spin–orbit coupling, with no atom moved.", "The crystal has an inversion, which with time reversal keeps every level twofold, so no band's spins are split.", "Coordinates of k are in the reciprocal axes of the conventional cell."], "caution": "The crystal's structure or ground state is in some doubt; see the notes after the results.", "values": {"r²SCAN_gap_without_the_coupling_eV": 1.87, "r²SCAN_gap_with_the_coupling_eV": 1.79, "valence_top_at": "near k = (0.18, −0.16, 0.02)", "conduction_bottom_at": "Γ", "valence_spin_splitting_meV": 0, "valence_spin_splitting_coefficient_α_eV_Å": 0, "conduction_spin_splitting_meV": 0, "conduction_spin_splitting_coefficient_α_eV_Å": 0}, "structure": {"cell": {"a": 6.054, "c": 16.627}, "sites": [["W", "3a", 0, 0, 0], ["Cl", "18f", 0.0042, 0.3112, 0.0796]], "relaxed_in": "r²SCAN+rVV10", "starting_structure": "a measured one from the Crystallography Open Database"}, "ground_state": {"method": "r²SCAN+rVV10", "program": "dft", "energy_above_hull_meV_per_atom": 0, "magnetic_order": "none"}, "notes_on_the_results": {"notes": ["Without the coupling, the conduction edge at Γ has three levels within 364 meV. With it, the second pair of levels there lies 315 meV higher than the first, and the third 656 meV higher. The closest fit to one threefold level has a split-off energy of 423 meV, with the reverse of the coupling's sign in p orbitals. That doesn't count as a value, since levels so far apart may be unrelated, and fit by chance.", "Without the coupling, the valence edge isn't a threefold level that lies clear of the other bands, so it gets no split-off energy.", "The remaining notes are on the crystal's structure and ground state.", "In our tests on crystals of molecules, so narrow a gap in r²SCAN+rVV10 was typically 25 to 40% narrower than HSE06's."]}, "run_times": {"this_property": ["r²SCAN single point, 2 runs (7 atoms): 5 s (4×4×4 k-mesh) and 8 s (6×6×6 k-mesh) on 4 vCPUs (AMD EPYC).", "r²SCAN single point with band energies, 3 runs (7 atoms, 4×4×4 k-mesh): from 7 s (bands at 81 k-points) to 8 s (bands at 56 k-points) on 4 vCPUs (AMD EPYC), summing to 22 s.", "r²SCAN+SOC single point with band energies (7 atoms, 4×4×4 k-mesh, with a search for the band edges over many further k-points): 4 s on 16 vCPUs (AMD EPYC).", "Together these used 3.4 vCPU-minutes."]}}